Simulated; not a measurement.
{"material": "amorphous Zr₅₆P₂₅Ir₁₄Si₅", "nominal_atomic_percent": {"Ir": 14.0, "P": 25.0, "Si": 5.0, "Zr": 56.0}, "how_its_cells_were_made": "The learned potential PET-MAD-S 1.6 cooled 6 melts of about 100 atoms (starting temperature 2600 to 2800 K) at 28 to 31 K/ps, with its pressure corrected to DFT's, to 45% of their starting temperature, and then to 300 K in a few ps. VASP, in r²SCAN at one k-point, without spin, then relaxed each glass's atoms and volume at 0 K. So fast a quench leaves more disorder than a real glass has, and the composition may really crystallise or unmix.", "cell": "Number 1 of 6. One cell's values scatter about the glass's.", "atoms_in_the_cell": {"Ir": 14, "P": 24, "Si": 5, "Zr": 55}, "structure": {"method": "A learned potential's quench, relaxed in r²SCAN by VASP.", "cubic_cell_side_angstrom": 12.304, "positions_angstrom": {"Ir": [[6.69, 0.7, 3.06], [2.82, 11.54, 8.76], [5.87, 5.17, 8.7], [1.58, 12.11, 1.72], [2.07, 4.96, 4.24], [7.02, 8.89, 7.03], [1.03, 2.42, 10.62], [10.68, 0.18, 7.27], [0.09, 8.36, 2.19], [4.05, 7.05, 1.21], [8.11, 10.64, 2.41], [2.41, 6.94, 11.16], [2.27, 9.84, 10.7], [8.52, 1.51, 8.63]], "P": [[8.4, 6.03, 3.72], [10.94, 9.07, 4.11], [3.43, 0.6, 0.34], [4.35, 9.7, 3.56], [1.15, 6.26, 9.33], [7.51, 7.71, 12.23], [0.53, 3.75, 3.11], [0.13, 9.72, 9.45], [5.12, 3.51, 10.51], [4.73, 2.36, 3.35], [11.06, 5.78, 6.39], [8.12, 3.64, 0.75], [11.25, 6.46, 1.12], [10.52, 2.43, 7.59], [1.72, 8.9, 5.82], [4.17, 6.27, 5.07], [1.66, 3.45, 6.65], [9.94, 5.04, 9.75], [10.28, 12.01, 11.71], [9.45, 9.01, 7.8], [6.8, 3.56, 6.05], [11.54, 2.57, 0.3], [9.64, 2.11, 3.67], [6.76, 11.89, 0.86]], "Si": [[4.14, 8.57, 11.58], [0.08, 0.17, 5.51], [7.2, 10.14, 9.56], [3.57, 1.41, 7.36], [4.03, 6.36, 7.64]], "Zr": [[10.21, 10.86, 9.42], [5.16, 8.39, 9.08], [12.24, 8.22, 11.67], [12.14, 4.22, 8.37], [9.05, 1.14, 1.21], [7.58, 0.29, 10.67], [10.32, 4.22, 2.13], [4.2, 3.91, 6.01], [11.12, 7.24, 8.7], [0.77, 11.99, 11.42], [2.84, 11.37, 6.02], [2.34, 9.57, 1.09], [5.85, 9.17, 1.34], [11.56, 3.23, 5.37], [1.83, 2.59, 1.08], [6.53, 6.22, 6.37], [9.26, 5.94, 11.98], [9.87, 11.63, 4.18], [4.26, 4.86, 2.75], [5.3, 11.54, 8.04], [0.92, 1.19, 8.08], [5.65, 2.27, 0.65], [1.48, 5.98, 1.52], [6.03, 2.4, 8.3], [6.61, 10.66, 4.67], [6.1, 7.64, 3.77], [10.68, 1.9, 10.18], [2.61, 7.69, 3.6], [3.33, 4.55, 12.02], [1.48, 6.22, 6.5], [11.96, 1.22, 2.77], [4.2, 12.12, 2.65], [8.55, 10.03, 12.01], [8.5, 1.68, 5.9], [12.3, 4.93, 11.36], [8.06, 7.32, 9.37], [8.29, 11.3, 7.2], [2.97, 4.19, 8.89], [3.44, 1.45, 10.22], [6.85, 5.76, 1.54], [7.77, 3.73, 10.45], [5.45, 1.08, 5.53], [2.24, 1.85, 4.64], [11.78, 9.98, 6.72], [9.21, 8.1, 2.16], [4.41, 8.67, 6.13], [11.65, 6.34, 3.91], [11.11, 10.72, 1.56], [9.27, 7.68, 5.65], [8.92, 4.5, 7.44], [7.27, 3.41, 3.48], [5.51, 6.25, 11.12], [4.85, 11.14, 11.33], [0.83, 10.58, 3.79], [2.15, 8.51, 8.39]]}}, "density": {"method": "The volume that VASP's r²SCAN gave after the learned potential's quench.", "known_error": "Against 31 measured amorphous metals it was 3% high on average, and its root-mean-square error in a change was 9%.", "g_per_cm3": 7.66}, "resistivity": {"method": "Calculated by the Kubo–Greenwood formula, in r²SCAN without spin, by our plane-wave PAW DFT code, at 500 eV on a shifted 3×3×3 mesh. The formula's delta function is broadened to a half-width of 0.1 eV at 1/e of its height. The conductivity is averaged over the axes. The structure is VASP's relaxed one, with no thermal motion, so the temperature enters only by the Fermi function. Spin–orbit coupling, localisation beyond the cell, and a real sample's impurities, voids and surfaces are left out.", "known_error": "It narrowly missed our bar on 93 measured amorphous metals with under 40% of Mn, Fe and Co. It was about 10% low on average, and the root-mean-square error of the logarithm was 26% (32% among films), against 53% for one constant. By a split made afterwards, the 71 that are based on transition metals give 21% against 28%, with 83% of clearly different pairs in the right order, where our bar is 85%. All ten that measure over 300 µΩ cm came out at 0.4 to 0.7 of that. Only one of the 93 held nitrogen, and none was a boride or phosphide of an early transition metal.", "at_300_k_microohm_cm": 219.0, "at_other_broadenings_microohm_cm": {"0.05 eV": 217.0, "0.2 eV": 222.0, "0.4 eV": 206.0}, "notes_on_the_results": {"cautions": ["The ten checked alloys that were calculated at over 200 µΩ cm came out at 0.5 to 1.4 of their measured values, and mostly too low."]}}, "density_of_states": {"method": "Our sums over the same levels, in r²SCAN without spin, by our plane-wave PAW DFT code, each broadened by exp(−x²/s²) with s = 0.15 eV, and counting both spins.", "known_error": "It wasn't checked against measurements. A measured Sommerfeld coefficient is larger than the bare one, by the electrons' coupling to vibrations and spins.", "at_the_fermi_level_per_ev_and_atom": 0.61}, "run_times": ["r²SCAN ground state and Kubo–Greenwood sums in our DFT code (98 atoms): 225 s on 16 vCPUs (AMD EPYC)."]}